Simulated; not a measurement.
{"material": "amorphous Si₆₄La₂₉Ti₇ oxide", "family": "silicate, aluminate and oxynitride glasses", "design": {"Al": 0, "Mg": 0, "Sr": 0, "La": 29, "Y": 0, "Sc": 0, "Ta": 0, "Ti": 7, "nitrogen": 0}, "nominal_atomic_percent": {"Si": 22.42, "La": 10.16, "Ti": 2.45, "O": 64.97}, "method": "A learned potential (a NEP fitted to r²SCAN) cooled 16 melts of about 399 atoms from 3812 K at 7 K/ps in LAMMPS. Anions were kept from pairing in the melts, and any percentage of N in the name is of the anions. The densities and neighbours are the potential's, at 300 K, over the 16 that stayed amorphous. The mean coordination counts the anions around a cation, which lie within 3.2 Å of La, 2.1 Å of Si and 2.55 Å of Ti. The neighbours are counted in the same way. The rest are means over small cells, which the potential quenched faster. r²SCAN in the DFT code relaxed the atoms without spin, in a cell whose volume the potential had set, and HSE06 was run on the result. A gap lies between a cell's highest filled and lowest empty levels at Γ, so tail and defect states count. The formation energy is from the elements' crystals and O₂ and N₂ molecules, with no correction. The quench is many orders of magnitude faster than any real melt's, and the glass has no hydrogen or pores, so a deposited film may be denser or lighter. This composition may crystallise or unmix when it is really melted.", "check_against_measurements": {"summary": "This method's density was compared with 56 measurements on bulk silicate, aluminate and oxynitride glasses, of which 23 were new after the potential's last refit. It was 4% low on average and 11% low at worst, in the only glass with Ta, and a change between two glasses was off by 3.7% (root mean square). Only one glass had Ti, and every one with nitrogen also had Mg, Sr, Sc, Y or La. The number density is the same quantity over the known mean mass, so it has the same errors. No deposited film was compared, and nor was any gap, formation energy or coordination number.", "properties": {"density": {"bar": "met", "least_change_taken_as_resolved": "8%"}, "number density": {"bar": "met", "least_change_taken_as_resolved": "8%"}}}, "density_g_per_cm3": {"mean": 3.568, "standard_error": 0.011}, "atoms_per_nm3": {"mean": 67.195, "standard_error": 0.172}, "mean_coordination": {"mean": 4.919, "standard_error": 0.014}, "formation_energy_ev_per_atom": {"mean": -3.169, "standard_error": 0.004}, "r2scan_gap_ev": {"mean": 3.523, "standard_error": 0.18}, "hse06_gap_ev": {"mean": 4.836, "standard_error": 0.197}, "each_glass_density_g_per_cm3": [3.557, 3.509, 3.527, 3.584, 3.553, 3.552, 3.651, 3.538, 3.569, 3.616, 3.585, 3.528, 3.554, 3.53, 3.581, 3.651], "neighbours": {"La": {"O": {"number": 6.985, "distance_angstrom": 2.567}}, "Si": {"O": {"number": 4.003, "distance_angstrom": 1.632}}, "Ti": {"O": {"number": 4.737, "distance_angstrom": 1.913}}}, "small_cells": {"asked": 6, "relaxed": 6, "with_hse06": 6, "whose_relaxation_ended_early": 0, "with_crystalline_order": 0}, "run_times": ["a learned potential's quench at 7 K/ps in LAMMPS, 4 melts to a run, 4 runs (397 to 402 atoms): 3,410 to 3,526 s each on 4 vCPUs (AMD EPYC).", "a learned potential's quench of 6 small cells in LAMMPS (80 atoms): 192 s on 4 vCPUs (AMD EPYC).", "r²SCAN relaxation, 6 runs (80 atoms): 50 to 160 s each on 16 vCPUs (AMD EPYC, Intel Xeon).", "r²SCAN single point, 6 runs (80 atoms): 8 to 12 s each on 16 vCPUs (AMD EPYC, Intel Xeon).", "HSE06 single point, 6 runs (80 atoms): 18 to 43 s each on 16 vCPUs (AMD EPYC, Intel Xeon)."]}